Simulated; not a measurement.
{"formula": "CoMnTe2", "space_group": "P-4m2", "property": "electric field gradients and quadrupole couplings", "method": {"name": "r²SCAN+rVV10", "program": "dft", "known_error": "In our tests on 74 crystals, none a known magnet or with a U, 83 quadrupole couplings lay typically 10% from the measured ones, but small ones can be far off, and in four salts with nearly degenerate d orbitals Fe's Mössbauer splittings were mostly 1.6 to 3 times too large."}, "notes": ["The gradients are for atoms at rest. Vzz is the tensor's principal value of largest size. A coupling is the size of eQVzz/h, for the isotope's tabulated quadrupole moment Q (Stone, IAEA, INDC(NDS)-0833, 2021).", "Spin–orbit coupling is left out, which can move the gradients at and beside Te. In our tests it moved some heavy elements' by next to nothing, and Bi's in Bi₂Se₃ by over half.", "The remaining notes are on the crystal's structure and ground state.", "r²SCAN+rVV10 can give a metal moments that are too large, or that the real one lacks, and can choose the wrong order.", "r²SCAN puts the magnetic metals Cr, Fe and Co too low in energy beside many of their compounds, so this crystal's energy above the hull may be too high."], "caution": "Some of these results are doubtful; see the notes after them.", "values": {"sites": {"Co": {"Vzz_1e21_V_per_m2": -2.47, "asymmetry": 0.71, "Vzz_axis": "at 76° to its shortest bond (to Te)", "isotope": "59Co", "quadrupole_coupling_size_MHz": 25.1, "highest_NQR_line_MHz": 5.08}, "Mn": {"Vzz_1e21_V_per_m2": 1.03, "asymmetry": 0.24, "isotope": "55Mn", "quadrupole_coupling_size_MHz": 8.24, "highest_NQR_line_MHz": 2.44}, "Te": {"Vzz_1e21_V_per_m2": 10.2, "asymmetry": 0.02}}}, "structure": {"cell": {"a": 4.018, "c": 6.288}, "sites": [["Co", "1a", 0, 0, 0], ["Mn", "1b", 0.5, 0.5, 0], ["Te", "2g", 0, 0.5, 0.2718]], "relaxed_in": "r²SCAN+rVV10", "starting_structure": "a calculated one from the Alexandria database"}, "ground_state": {"method": "r²SCAN+rVV10", "program": "dft", "energy_above_hull_meV_per_atom": 117, "magnetic_order": "antiferromagnetic"}, "notes_on_the_results": {"notes": ["By Löwdin's projections, Co's d orbitals hold 7.72 electrons, and dxy + dx²−y² − (dxz + dyz)/2 − dz² is −0.10, with z along the axis of Vzz. These counts move charge from anions to cations, so they compare only between sites with like neighbours, and to about 0.03 electron. A positive imbalance makes Vzz more positive, but uneven p orbitals, which aren't counted, often outweigh it.", "At Mn and Te, a coarser mesh of k-points may change the gradient by up to a quarter, or by 0.04 × 10²¹ V/m² where it is small.", "The gradients are those of the magnetic state, whose order, uneven filling of the orbitals or slight distortion can give a site a gradient or an asymmetry that the structure's symmetry forbids. Where it makes a site's atoms differ, the largest is given. Vzz runs from +9.1 to +10.2 at Te. An NQR line leaves out the hyperfine field of that order, which would split it.", "The remaining notes are on the crystal's structure and ground state.", "In its magnetic order, a distortion strains the crystal by up to 2.5% and shifts atoms by up to 0.08 Å, which is averaged out in the structure that is given."]}, "run_times": {"this_property": ["r²SCAN+rVV10 single point with electric field gradients, 2 runs (8 atoms, spin-polarised): 2.5 min (880 k-points) and 5.0 min (1,820 k-points) on 16 vCPUs (AMD EPYC).", "r²SCAN+rVV10 single point (8 atoms, 1,152 k-points, spin-polarised): 3.5 min on 16 vCPUs (AMD EPYC).", "Together these used 2.9 vCPU-hours."]}}